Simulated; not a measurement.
{"formula": "K4Y3NpS8", "space_group": "R-3m", "property": "orbital make-up of the electronic states", "method": {"name": "r²SCAN+rVV10, with Löwdin's projections of the states", "program": "our DFT code", "known_error": "In our tests on 61 crystals, our DFT code and VASP agreed within 0.05 eV on a centre and 1 point on a share nine times in ten, but another choice of orbitals often changes a share by 10 to 60% of itself, and typically moves a centre by 0.1 eV, or by 0.3 for an early metal's d and 0.7 for a metal's p."}, "notes": ["Our DFT code projects the states on free atoms' orbitals, made orthogonal by Löwdin's method, and our own script averages over energy, so counts and shares are approximate.", "A shell's centre is the mean energy of the middle 80% of its filled states, over all its element's atoms, and its marks are the means around their 10% and 90% points. Its count includes its share of the bonds, so a formally empty shell has one too.", "Energies are from the valence-band top, and states are counted down to −12 eV, or −17 for K 3p, Y 4d, Np 6d and S 3p. A shell may have gaps between its marks, so its centre is a mean and needn't be a level. Weight in a distant band can pull a mark far out, and the centre too.", "In reality the 5f states of Np are much changed by spin–orbit coupling and by correlation, which are left out, so their figures are only a rough guide.", "The shares of the highest filled and the lowest empty state are means over any states that are degenerate with them. Those within 0.3 eV can differ, since a flatter band nearby can outweigh that state.", "The rest of the states lies in shells that aren't named, such as most elements' outer s, or in no orbital, as between the atoms. Most metals' empty p shells aren't projected on, so their neighbours' counts and shares take in part of that weight.", "The d shells of Y and Np are wide enough to take in part of the neighbours' states, so their weight in the filled states can be too high.", "The remaining notes are on the crystal's structure and ground state.", "A partly filled 5f shell has several states in r²SCAN, and a calculation can end in one that is up to 0.1 eV per atom above the lowest, with another gap and another ranking of the magnetic orders.", "The ground state's moments on neptunium are the spins alone, without the orbital moments that spin–orbit coupling brings. The real moments on neptunium, and their order, may be quite different, or they may vanish.", "r²SCAN puts the filled 5f levels of neptunium too high and the empty ones too low, so the real gap may be much wider than r²SCAN's.", "With spin–orbit coupling a gap in r²SCAN+rVV10 is usually too narrow, so it needn't be nearer the real one than the gap without.", "r²SCAN+rVV10 can choose the wrong magnetic order, or give one to a crystal that really has none."], "caution": "The crystal's structure or ground state is in some doubt; see the notes after the results.", "values": {"filled_shells": {"K 3p": {"electrons_per_atom": 6.0, "centre_eV": -14.38, "lower_mark_eV": -14.6, "upper_mark_eV": -14.0}, "Y 4d": {"electrons_per_atom": 1.7, "centre_eV": null, "lower_mark_eV": null, "upper_mark_eV": -2.7}, "Np 6d": {"electrons_per_atom": 2.0, "centre_eV": null, "lower_mark_eV": null, "upper_mark_eV": -2.9}, "Np 5f": {"electrons_per_atom": 4.2, "centre_eV": -0.44, "lower_mark_eV": -2.2, "upper_mark_eV": -0.1}, "S 3p": {"electrons_per_atom": 4.9, "centre_eV": -3.1, "lower_mark_eV": -4.1, "upper_mark_eV": -2.2}}, "shares_within_0.3_eV_of_the_valence_band_top_percent": {"Np 5f": 83, "S 3p": 12, "Y 4d": 3, "the rest": 2}, "shares_within_0.3_eV_of_the_conduction_band_bottom_percent": {"Y 4d": 54, "Np 6d": 19, "S 3p": 8, "Np 5f": 1, "the rest": 18}, "shares_of_the_highest_filled_state_percent": {"Np 5f": 76, "S 3p": 23, "the rest": 2}, "shares_of_the_lowest_empty_state_percent": {"Y 4d": 46, "Np 6d": 29, "S 3p": 7, "the rest": 18}, "other_spins_edge_below_the_valence_band_top_eV": 1.77, "other_spins_edge_above_the_conduction_band_bottom_eV": 0.13, "top_and_bottom_have_opposite_spins": false}, "structure": {"cell": {"a": 8.116, "c": 21.784}, "sites": [["K", "3a", 0, 0, 0], ["K", "9e", 0.5, 0, 0], ["Y", "9d", 0.5, 0, 0.5], ["Np", "3b", 0, 0, 0.5], ["S", "6c", 0, 0, 0.2347], ["S", "18h", 0.1638, 0.8362, 0.0982]], "relaxed_in": "r²SCAN+rVV10", "starting_structure": "a calculated one from the Alexandria database"}, "ground_state": {"method": "r²SCAN+rVV10", "program": "our DFT code", "energy_above_hull_meV_per_atom": 2, "magnetic_order": "ferromagnetic", "kind_of_order_is_decided_in_this_method": false}, "notes_on_the_results": {"notes": ["Part of Y 4d lies far down, among the s bands, which pull its lower mark down to −12.6 eV, and can pull its centre too, which comes out at −4.34 eV, so neither is given as a value.", "Part of Np 6d lies far down, among the s bands, which pull its lower mark down to −12.8 eV, and can pull its centre too, which comes out at −4.99 eV, so neither is given as a value.", "The highest energy at which K 3p holds most of the states is −14.16 eV, and the next band begins 0.70 eV above that.", "The remaining notes are on the crystal's structure and ground state.", "The magnetic order is undecided, since the lowest states are too close to rank with confidence.", "The gap depends on the order: in r²SCAN+rVV10 and on the same k-points, another state, with opposed spins and no net moment, has a gap that is 0.09 eV wider."]}, "run_times": {"this_property": ["Our DFT code, r²SCAN+rVV10 single point with density of states (16 atoms, 5×5×5 k-mesh, 9×9×9 k-mesh for the density of states, spin-polarised): 1.7 min on 16 vCPUs (Intel Xeon)."]}}